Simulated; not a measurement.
{"formula": "FrCeAuTe3", "space_group": "Cmcm", "property": "electric field gradients and quadrupole couplings", "method": {"name": "r²SCAN+rVV10", "program": "dft", "known_error": "These runs use's own PAW data, which differ from the ground state's."}, "notes": ["The gradients are for atoms at rest. Vzz is the tensor's principal value of largest size. A coupling is the size of eQVzz/h, for the isotope's tabulated quadrupole moment Q (Stone, IAEA, INDC(NDS)-0833, 2021). A site's number counts its element's sites in the structure's order.", "Spin–orbit coupling is left out, which can move the gradients at and beside Ce, Au and Te. In our tests it moved some heavy elements' by next to nothing, and Bi's in Bi₂Se₃ by over half.", "We haven't compared a gradient at Fr with measurement, so the known error doesn't cover it.", "The remaining notes are on the crystal's structure and ground state.", "Nearly all the compounds of Fr from which the hull is built are copies of like elements' compounds, so a missing competing phase is likelier than usual.", "r²SCAN leaves the 4f electron of trivalent Ce at the Fermi level, which can make an insulator a metal. A partly filled 4f shell has several states in r²SCAN, and a calculation can end in one that is up to 0.1 eV per atom above the lowest.", "Without spin–orbit coupling, a narrow gap in r²SCAN+rVV10 of a compound of Sb, Te, Hg or Tl can be too wide as well as too narrow.", "With spin–orbit coupling a gap in r²SCAN+rVV10 is usually too narrow, so it needn't be nearer the real one than the gap without."], "caution": "Some of these results are doubtful; see the notes after them.", "values": {"sites": {"Fr": {"Vzz_1e21_V_per_m2": 11.4, "asymmetry": 0.44}, "Ce": {"Vzz_1e21_V_per_m2": null}, "Au": {"Vzz_1e21_V_per_m2": -5.05, "asymmetry": 0.18, "Vzz_axis": "along c", "isotope": "197Au", "quadrupole_coupling_size_MHz": 66.8, "highest_NQR_line_MHz": 33.6}, "Te1": {"Vzz_1e21_V_per_m2": 20.8, "asymmetry": 0.91}, "Te2": {"Vzz_1e21_V_per_m2": 24.7, "asymmetry": 0.09}}}, "structure": {"cell": {"a": 4.436, "b": 17.082, "c": 11.468}, "sites": [["Fr", "4c", 0, 0.2519, 0.25], ["Ce", "4a", 0, 0, 0], ["Au", "4c", 0, 0.5373, 0.25], ["Te", "4c", 0, 0.9371, 0.25], ["Te", "8f", 0, 0.3771, 0.5481]], "relaxed_in": "r²SCAN+rVV10", "starting_structure": "a guess, made by putting other elements into another crystal's structure, with its cell estimated from like compounds, by learned potentials and a fit to DFT's volumes"}, "ground_state": {"method": "r²SCAN+rVV10", "program": "dft", "energy_above_hull_meV_per_atom": 5, "magnetic_order": "none"}, "notes_on_the_results": {"notes": ["In 10²¹ V/m², Vzz comes out as +5.08 (asymmetry 0.82) at Ce. That isn't given as a value, since the f shell may be partly filled, and this calculation can't be relied on for which of its orbitals are filled.", "By Löwdin's projections in the DFT code, Au's d orbitals hold 9.73 electrons, and dxy + dx²−y² − (dxz + dyz)/2 − dz² is +0.05, with z along the axis of Vzz. These counts move charge from anions to cations, so they compare only between sites with like neighbours, and to about 0.03 electron. A positive imbalance makes Vzz more positive, but uneven p orbitals, which aren't counted, often outweigh it.", "The gradient at Au is less sure than the known error says. Those of linear gold(I) were 11 to 38% too small, and those of square-planar gold(III) up to 1.9 mm/s off, most of all where the measured one is near zero.", "Where the asymmetry is near 1, Vzz's sign and axis say little.", "The remaining notes are on the crystal's structure and ground state.", "Its Ce comes out tetravalent, with no moment, which is doubtful in a compound without N, O, F or Cl: in our tests Ce was trivalent in all 30 such compounds that had a gap and a measured structure, though most of their formulas ask for that. So the real crystal, if it exists, may have moments on Ce, and then a narrower gap or none, whatever the method's usual error."]}, "run_times": {"this_property": ["r²SCAN+rVV10 single point with electric field gradients (12 atoms, 120 k-points): 1.8 min on 4 vCPUs (Intel Xeon).", "r²SCAN+rVV10 single point (12 atoms, 120 k-points): 2.8 min on 4 vCPUs (Intel Xeon).", "Together these used 18 vCPU-minutes."]}}